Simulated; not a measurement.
{"material": "Pnma GeSe(100) on C2/c SrAl₄O₇(100)", "family": "junctions of semiconductors and insulators", "design": {"substrate": "SrAl4O7", "film": "GeSe", "fit": 1}, "method": "One abrupt interface between two stoichiometric slabs in vacuum, at 0 K, with the film strained to the substrate. Indices are on the axes of each space group's standard setting. Each crystal was relaxed beforehand in r²SCAN+rVV10 in VASP. The learned potential PET-MAD ranked its faces and endings, and with D3 chose the arrangement, and but for magnetic metals and some other magnets set the film's thinning and inner displacements and each slab's far face, which DFT holds as they are. r²SCAN+rVV10 in our DFT code (PAW, 480 eV, dipole correction) relaxed up to 6 Å on each side of the interface, and the same atoms of each slab alone, for up to three pairs of endings. The values are those of the pair with the highest work of separation less the cost of its two cuts, which is the potential's less what the bare slabs gain in DFT. Band edges are those of the unstrained bulk crystals in HSE06, plus any spin–orbit shift from r²SCAN in VASP, lined up by the atoms' potentials in each slab's middle, and followed to the interface along any field there.", "check_against_measurements": {"summary": "The valence offsets were compared with published measurements on 103 pairs, whatever face was measured, and the conduction offsets on 40, many of them derived from measured gaps. They were 0.91 and 0.93 eV off (root mean square). Half of the valence offsets were within 0.38 eV, but 19 missed by over 1 eV, and the worst by 3.9 eV. Sorted afterwards, those with a face that is said to be made neutral by a partly filled plane, or with a warning of a field, did no better than predicting no change, and those with a gap of over 6 eV were about 1.2 eV off. The work and the dipole are unchecked. About a fifth of the library was added after this comparison: most of its magnets, ordered alloys and semimetals, every crystal of over 24 atoms, and those with Pr, Nd or a noble gas.", "properties": {"valence offset": {"bar": "missed, with a mean error in a change of 0.92 eV, against a bar of 0.35 and 1.76 for predicting no change", "least_change_taken_as_resolved": "0.95 eV"}, "conduction offset": {"bar": "missed, with a mean error in a change of 0.70 eV, against a bar of 0.35 and 1.42 for predicting no change", "least_change_taken_as_resolved": "0.95 eV"}}}, "warnings": ["Nothing tests how far the two crystals would react in time, or whether this interface could be grown. Other faces, endings or oxygen contents can give very different values."], "caution": "Some of these results are doubtful; see the notes after them.", "substrate": {"formula": "SrAl4O7", "space_group": "C2/c", "lattice_lengths_A": [13.008, 9.011, 5.534], "face": "(100)", "cells_in_the_ending": 1, "outer_planes_before_relaxing": "SrO, Al₂O₄ at 1.5 Å, Al₂O₂ at 2.2 Å (the cut goes through a plane of Sr₂O₂, and leaves it partly filled, with SrO)", "on_the_relaxed_bare_face": "each element's outermost atom lies at a depth of 0.0 Å for O, 0.3 Å for Sr and 1.1 Å for Al", "hse06_gap_eV": 5.59, "r2scan_rvv10_gap_without_spin_orbit_coupling_eV": 4.42, "spin_orbit_coupling_included": true, "bare_ionisation_energy_eV": 6.31, "bare_electron_affinity_eV": 0.72}, "film": {"formula": "GeSe", "space_group": "Pnma", "lattice_lengths_A": [10.904, 3.785, 4.571], "face": "(100)", "cells_in_the_ending": 1, "outer_planes_before_relaxing": "GeSe, GeSe at 2.6 Å", "on_the_relaxed_bare_face": "each element's outermost atom lies at a depth of 0.0 Å for Ge and 0.2 Å for Se", "note": "The lattice lengths are the unstrained crystal's, and the bare levels the strained film's.", "hse06_gap_eV": 1.33, "r2scan_rvv10_gap_without_spin_orbit_coupling_eV": 1.04, "spin_orbit_coupling_included": true, "bare_ionisation_energy_eV": 4.91, "bare_electron_affinity_eV": 3.58}, "fit": "6 cells of GeSe(100) on 2 of SrAl₄O₇(100), with [001] along [010], in 99.7 Å² and 264 atoms; the film is strained by −1.4% and −2.5% in the plane and +1.0% along its normal", "values": {"valence_offset_eV": 3.27, "conduction_offset_eV": -0.99, "work_of_separation_J_per_m2": 0.53, "shortest_distance_across_A": 1.86, "interface_dipole_eV": 1.87, "alignment": "straddling (type I), with the lower conduction edge in GeSe and the higher valence edge in GeSe"}, "standard_errors": {}, "definitions": {"valence_offset_eV": "The film's valence edge less the substrate's.", "conduction_offset_eV": "The film's conduction edge less the substrate's.", "work_of_separation_J_per_m2": "The energy to part the interface into two relaxed slabs, with the film still strained.", "shortest_distance_across_A": "The shortest distance between an atom of the substrate and one of the film.", "interface_dipole_eV": "How far joining raises the film's levels against the substrate's, from where a common vacuum level puts them."}, "search": ["the learned potential PET-MAD, with D3's dispersion, relaxed 32 placings, and has a work of separation of 0.59 J/m² for this one", "SrAl₄O₇ ends, before relaxing and in one cell of its face, in SrO, Al₂O₄ at 1.5 Å, Al₂O₂ at 2.2 Å (the cut goes through a plane of Sr₂O₂, and leaves it partly filled, with SrO)", "GeSe ends, before relaxing and in one cell of its face, in GeSe, GeSe at 2.6 Å"], "other_endings": [], "bonding": "shortest distance across 1.86 Å (Ge–O, the film's atom first); contacts within 1.17 times their covalent radii and 0.7 Å of both atoms' shortest: Ge–O 1.0 per nm² at 1.86 Å, Se–Sr 3.0 per nm² at 3.11–3.53 Å, Ge–Sr 2.0 per nm² at 3.19–3.31 Å", "structure": {"cell_A": [[0.0, 9.011, 0.0], [-11.068, 0.0, 0.0], [0.0, 0.0, 60.48]], "symbols": "Sr O O O Al Al O O Al Al O O O O Al Al O O Al Al O O Sr Sr O O O O Al Al O O Al Al O O O O Al Al O O Al Al O O Sr Sr O O O O Al Al O O Al Al O O O O Al Al O O Al Al O O Sr O Sr O O O Al Al O O Al Al O O O O Al Al O O Al Al O O Sr Sr O O O O Al Al O O Al Al O O O O Al Al O O Al Al O O Sr Sr O O O O Al Al O O Al Al O O O O Al Al O O Al Al O O Sr O Ge Se Se Ge Ge Se Se Ge Ge Se Se Ge Ge Se Se Ge Ge Se Se Ge Ge Se Se Ge Ge Se Se Ge Ge Se Se Ge Ge Se Se Ge Ge Se Se Ge Ge Se Se Ge Ge Se Se Ge Ge Se Se Ge Ge Se Se Ge Ge Se Se Ge Ge Se Se Ge Ge Se Se Ge Ge Se Se Ge Ge Se Se Ge Ge Se Se Ge Ge Se Se Ge Ge Se Se Ge Ge Se Se Ge Ge Se Se Ge Ge Se Se Ge Ge Se Se Ge Ge Se Se Ge Ge Se Se Ge Ge Se Se Ge Ge Se Se Ge", "substrate_atoms": 144, "positions_from_the_learned_potential_A": [[-1.15, 6.59, 7.78], [-2.18, 8.81, 7.49], [-5.17, 4.99, 8.61], [-2.26, 4.5, 8.45], [-3.49, 8.6, 8.75], [-1.14, 0.75, 8.59], [-3.18, 6.95, 9.09], [-0.38, 2.24, 8.46], [-3.59, 5.26, 9.23], [-0.8, 3.77, 9.07], [-5.31, 8.62, 9.2], [-2.58, 0.81, 9.66], [-3.72, 4.8, 10.94], [-0.95, 3.91, 10.9], [-5.32, 8.2, 11.09], [-2.55, 0.79, 11.39], [-0.32, 6.61, 11.56], [-2.99, 2.28, 12.11], [-5.31, 4.98, 11.76], [-2.49, 3.9, 11.84], [-3.79, 8.63, 11.81], [-0.96, 0.25, 11.84], [-4.99, 1.71, 13.33], [-2.22, 7.3, 13.33], [-4.99, 4.28, 13.33], [-2.22, 4.73, 13.33], [-3.43, 0.35, 14.82], [-0.67, 8.66, 14.82], [-1.86, 3.97, 14.85], [-4.63, 5.04, 14.85], [-1.32, 2.34, 14.89], [-4.09, 6.68, 14.89], [-1.86, 0.78, 15.43], [-4.63, 8.23, 15.43], [-3.45, 4.0, 15.71], [-0.68, 5.01, 15.71], [-1.95, 0.5, 17.2], [-4.72, 8.51, 17.2], [-3.54, 3.72, 17.47], [-0.78, 5.29, 17.47], [-4.08, 2.17, 18.01], [-1.32, 6.84, 18.01], [-3.54, 0.54, 18.06], [-0.78, 8.47, 18.06], [-1.97, 4.16, 18.09], [-4.74, 4.86, 18.09], [-3.18, 6.22, 19.58], [-0.42, 2.79, 19.58], [-3.18, 8.78, 19.58], [-0.42, 0.23, 19.58], [-1.61, 4.87, 21.01], [-4.42, 4.21, 20.99], [-0.1, 8.51, 21.13], [-2.9, 0.57, 21.08], [-5.06, 6.9, 21.2], [-2.36, 2.19, 20.9], [-0.1, 5.32, 21.75], [-2.82, 3.7, 21.51], [-1.68, 8.65, 21.97], [-4.46, 0.58, 21.99], [-0.25, 4.97, 23.55], [-2.88, 3.87, 23.24], [-1.83, 8.33, 23.73], [-4.61, 0.81, 23.81], [-2.39, 6.69, 23.95], [-5.1, 2.37, 24.3], [-1.96, 5.06, 24.17], [-4.29, 3.84, 24.32], [-0.22, 8.49, 24.3], [-3.11, 0.21, 24.47], [-4.23, 7.15, 25.46], [-3.21, 4.67, 25.51], [-6.69, 6.59, 7.78], [-7.71, 8.81, 7.49], [-10.7, 4.99, 8.61], [-7.79, 4.5, 8.45], [-9.02, 8.6, 8.75], [-6.67, 0.75, 8.59], [-8.72, 6.95, 9.09], [-5.91, 2.24, 8.46], [-9.13, 5.26, 9.23], [-6.34, 3.77, 9.07], [-10.84, 8.62, 9.2], [-8.12, 0.81, 9.66], [-9.25, 4.8, 10.94], [-6.48, 3.91, 10.9], [-10.86, 8.2, 11.09], [-8.09, 0.79, 11.39], [-5.85, 6.61, 11.56], [-8.52, 2.28, 12.11], [-10.84, 4.98, 11.76], [-8.02, 3.9, 11.84], [-9.32, 8.63, 11.81], [-6.5, 0.25, 11.84], [-10.52, 1.71, 13.33], [-7.75, 7.3, 13.33], [-10.52, 4.28, 13.33], [-7.75, 4.73, 13.33], [-8.97, 0.35, 14.82], [-6.2, 8.66, 14.82], [-7.4, 3.97, 14.85], [-10.16, 5.04, 14.85], [-6.85, 2.34, 14.89], [-9.62, 6.68, 14.89], [-7.39, 0.78, 15.43], [-10.16, 8.23, 15.43], [-8.98, 4.0, 15.71], [-6.22, 5.01, 15.71], [-7.49, 0.5, 17.2], [-10.25, 8.51, 17.2], [-9.08, 3.72, 17.47], [-6.31, 5.29, 17.47], [-9.62, 2.17, 18.01], [-6.85, 6.84, 18.01], [-9.08, 0.54, 18.06], [-6.31, 8.47, 18.06], [-7.5, 4.16, 18.09], [-10.27, 4.86, 18.09], [-8.72, 6.22, 19.58], [-5.95, 2.79, 19.58], [-8.72, 8.78, 19.58], [-5.95, 0.23, 19.58], [-7.17, 4.95, 21.71], [-9.93, 4.22, 21.13], [-5.63, 8.53, 21.15], [-8.41, 0.56, 21.1], [-10.61, 6.87, 21.22], [-7.85, 2.21, 21.09], [-5.41, 5.35, 21.82], [-8.46, 3.63, 21.8], [-7.23, 8.58, 22.0], [-9.98, 0.53, 21.98], [-5.47, 5.08, 23.65], [-8.52, 3.91, 23.58], [-7.36, 8.31, 23.79], [-10.17, 0.72, 23.79], [-7.8, 6.64, 24.18], [-10.74, 2.28, 24.17], [-7.27, 5.16, 23.59], [-10.14, 3.82, 24.36], [-5.74, 8.58, 24.31], [-8.67, 0.16, 24.47], [-9.82, 7.1, 25.54], [-9.99, 4.65, 25.87], [-4.92, 6.37, 52.99], [-3.07, 8.1, 52.79], [-4.92, 5.86, 50.5], [-3.07, 4.13, 50.29], [-4.91, 7.6, 47.42], [-3.07, 5.88, 47.16], [-4.91, 3.63, 44.9], [-3.07, 5.34, 44.64], [-4.91, 6.36, 41.91], [-3.07, 8.08, 41.65], [-4.91, 5.82, 39.39], [-3.07, 4.11, 39.13], [-4.91, 7.6, 36.41], [-3.07, 5.88, 36.15], [-4.91, 3.63, 33.89], [-3.07, 5.34, 33.63], [-4.88, 6.51, 30.73], [-3.03, 8.19, 30.46], [-4.92, 5.87, 28.19], [-3.02, 4.2, 27.67], [-4.92, 1.86, 52.99], [-3.07, 3.59, 52.79], [-4.92, 1.35, 50.5], [-3.07, 8.64, 50.29], [-4.91, 3.09, 47.42], [-3.07, 1.37, 47.16], [-4.91, 8.13, 44.9], [-3.07, 0.84, 44.64], [-4.91, 1.86, 41.91], [-3.07, 3.57, 41.65], [-4.91, 1.32, 39.39], [-3.07, 8.61, 39.13], [-4.91, 3.09, 36.41], [-3.07, 1.37, 36.15], [-4.91, 8.13, 33.89], [-3.07, 0.84, 33.63], [-4.84, 2.08, 30.75], [-3.04, 3.79, 30.57], [-4.89, 1.55, 28.21], [-3.04, 8.87, 28.04], [-8.61, 6.37, 52.99], [-6.76, 8.1, 52.79], [-8.61, 5.86, 50.5], [-6.76, 4.13, 50.29], [-8.6, 7.6, 47.42], [-6.76, 5.88, 47.16], [-8.6, 3.63, 44.9], [-6.76, 5.34, 44.64], [-8.6, 6.36, 41.91], [-6.76, 8.08, 41.65], [-8.6, 5.82, 39.39], [-6.76, 4.11, 39.13], [-8.6, 7.6, 36.41], [-6.76, 5.88, 36.15], [-8.6, 3.63, 33.89], [-6.76, 5.34, 33.63], [-8.59, 6.52, 30.76], [-6.72, 8.25, 30.5], [-8.58, 5.95, 28.28], [-6.8, 4.19, 28.03], [-8.61, 1.86, 52.99], [-6.76, 3.59, 52.79], [-8.61, 1.35, 50.5], [-6.76, 8.64, 50.29], [-8.6, 3.09, 47.42], [-6.76, 1.37, 47.16], [-8.6, 8.13, 44.9], [-6.76, 0.84, 44.64], [-8.6, 1.86, 41.91], [-6.76, 3.57, 41.65], [-8.6, 1.32, 39.39], [-6.76, 8.61, 39.13], [-8.6, 3.09, 36.41], [-6.76, 1.37, 36.15], [-8.6, 8.13, 33.89], [-6.76, 0.84, 33.63], [-8.64, 2.06, 30.83], [-6.75, 3.75, 30.52], [-8.61, 1.54, 28.26], [-6.76, 8.84, 28.03], [-1.23, 6.37, 52.99], [-10.45, 8.1, 52.79], [-1.23, 5.86, 50.5], [-10.45, 4.13, 50.29], [-1.22, 7.6, 47.42], [-10.45, 5.88, 47.16], [-1.23, 3.63, 44.9], [-10.45, 5.34, 44.64], [-1.22, 6.36, 41.91], [-10.44, 8.08, 41.65], [-1.22, 5.82, 39.39], [-10.45, 4.11, 39.13], [-1.22, 7.6, 36.41], [-10.45, 5.88, 36.15], [-1.23, 3.63, 33.89], [-10.45, 5.34, 33.63], [-1.2, 6.38, 30.41], [-10.46, 8.21, 30.5], [-1.21, 6.02, 27.83], [-10.37, 4.17, 27.62], [-1.23, 1.86, 52.99], [-10.45, 3.59, 52.79], [-1.23, 1.35, 50.5], [-10.45, 8.64, 50.29], [-1.22, 3.09, 47.42], [-10.45, 1.37, 47.16], [-1.23, 8.13, 44.9], [-10.45, 0.84, 44.64], [-1.22, 1.86, 41.91], [-10.44, 3.57, 41.65], [-1.22, 1.32, 39.39], [-10.45, 8.61, 39.13], [-1.22, 3.09, 36.41], [-10.45, 1.37, 36.15], [-1.23, 8.13, 33.89], [-10.45, 0.84, 33.63], [-1.22, 2.12, 30.9], [-10.44, 3.74, 30.73], [-1.22, 1.53, 28.27], [-10.45, 8.9, 28.11]], "relaxed_positions_A": [[-1.15, 6.59, 7.78], [-2.18, 8.81, 7.49], [-5.17, 4.99, 8.61], [-2.26, 4.5, 8.45], [-3.49, 8.6, 8.75], [-1.14, 0.75, 8.59], [-3.18, 6.95, 9.09], [-0.38, 2.24, 8.46], [-3.59, 5.26, 9.23], [-0.8, 3.77, 9.07], [-5.31, 8.62, 9.2], [-2.58, 0.81, 9.66], [-3.72, 4.8, 10.94], [-0.95, 3.91, 10.9], [-5.32, 8.2, 11.09], [-2.55, 0.79, 11.39], [-0.32, 6.61, 11.56], [-2.99, 2.28, 12.11], [-5.31, 4.98, 11.76], [-2.49, 3.9, 11.84], [-3.79, 8.63, 11.81], [-0.96, 0.25, 11.84], [-4.99, 1.71, 13.33], [-2.22, 7.3, 13.33], [-4.99, 4.28, 13.33], [-2.22, 4.73, 13.33], [-3.43, 0.35, 14.82], [-0.67, 8.66, 14.82], [-1.86, 3.97, 14.85], [-4.63, 5.04, 14.85], [-1.32, 2.34, 14.89], [-4.09, 6.68, 14.89], [-1.86, 0.78, 15.43], [-4.63, 8.23, 15.43], [-3.45, 4.0, 15.71], [-0.68, 5.01, 15.71], [-1.95, 0.5, 17.2], [-4.72, 8.51, 17.2], [-3.54, 3.72, 17.47], [-0.78, 5.29, 17.47], [-4.08, 2.17, 18.01], [-1.32, 6.84, 18.01], [-3.54, 0.54, 18.06], [-0.78, 8.47, 18.06], [-1.97, 4.16, 18.09], [-4.74, 4.86, 18.09], [-3.18, 6.22, 19.58], [-0.42, 2.79, 19.58], [-3.18, 8.78, 19.58], [-0.42, 0.23, 19.58], [-1.62, 4.85, 20.98], [-4.43, 4.22, 20.96], [-0.1, 8.51, 21.13], [-2.9, 0.58, 21.08], [-5.08, 6.89, 21.16], [-2.39, 2.19, 20.84], [-0.12, 5.32, 21.74], [-2.84, 3.7, 21.49], [-1.68, 8.68, 21.97], [-4.46, 0.58, 21.99], [-0.29, 4.95, 23.52], [-2.9, 3.85, 23.2], [-1.82, 8.32, 23.72], [-4.6, 0.79, 23.83], [-2.4, 6.69, 23.87], [-5.1, 2.36, 24.3], [-2.0, 5.06, 24.15], [-4.29, 3.83, 24.33], [-0.2, 8.46, 24.28], [-3.09, 0.21, 24.46], [-4.19, 7.14, 25.5], [-3.24, 4.71, 25.46], [-6.69, 6.59, 7.78], [-7.71, 8.81, 7.49], [-10.7, 4.99, 8.61], [-7.79, 4.5, 8.45], [-9.02, 8.6, 8.75], [-6.67, 0.75, 8.59], [-8.72, 6.95, 9.09], [-5.91, 2.24, 8.46], [-9.13, 5.26, 9.23], [-6.34, 3.77, 9.07], [-10.84, 8.62, 9.2], [-8.12, 0.81, 9.66], [-9.25, 4.8, 10.94], [-6.48, 3.91, 10.9], [-10.86, 8.2, 11.09], [-8.09, 0.79, 11.39], [-5.85, 6.61, 11.56], [-8.52, 2.28, 12.11], [-10.84, 4.98, 11.76], [-8.02, 3.9, 11.84], [-9.32, 8.63, 11.81], [-6.5, 0.25, 11.84], [-10.52, 1.71, 13.33], [-7.75, 7.3, 13.33], [-10.52, 4.28, 13.33], [-7.75, 4.73, 13.33], [-8.97, 0.35, 14.82], [-6.2, 8.66, 14.82], [-7.4, 3.97, 14.85], [-10.16, 5.04, 14.85], [-6.85, 2.34, 14.89], [-9.62, 6.68, 14.89], [-7.39, 0.78, 15.43], [-10.16, 8.23, 15.43], [-8.98, 4.0, 15.71], [-6.22, 5.01, 15.71], [-7.49, 0.5, 17.2], [-10.25, 8.51, 17.2], [-9.08, 3.72, 17.47], [-6.31, 5.29, 17.47], [-9.62, 2.17, 18.01], [-6.85, 6.84, 18.01], [-9.08, 0.54, 18.06], [-6.31, 8.47, 18.06], [-7.5, 4.16, 18.09], [-10.27, 4.86, 18.09], [-8.72, 6.22, 19.58], [-5.95, 2.79, 19.58], [-8.72, 8.78, 19.58], [-5.95, 0.23, 19.58], [-7.19, 4.95, 21.67], [-9.94, 4.23, 21.1], [-5.63, 8.53, 21.15], [-8.41, 0.55, 21.11], [-10.63, 6.86, 21.18], [-7.87, 2.21, 21.06], [-5.43, 5.34, 21.8], [-8.48, 3.63, 21.78], [-7.23, 8.59, 22.0], [-9.97, 0.53, 21.97], [-5.5, 5.05, 23.62], [-8.55, 3.92, 23.55], [-7.35, 8.3, 23.8], [-10.16, 0.71, 23.8], [-7.81, 6.64, 24.16], [-10.75, 2.27, 24.12], [-7.29, 5.15, 23.57], [-10.18, 3.82, 24.35], [-5.72, 8.55, 24.29], [-8.66, 0.17, 24.47], [-9.8, 7.1, 25.58], [-10.04, 4.65, 25.85], [-4.88, 6.48, 52.91], [-3.04, 8.21, 52.7], [-4.88, 5.97, 50.41], [-3.04, 4.24, 50.2], [-4.88, 7.71, 47.33], [-3.03, 5.99, 47.07], [-4.88, 3.74, 44.81], [-3.03, 5.46, 44.55], [-4.87, 6.47, 41.82], [-3.03, 8.19, 41.57], [-4.88, 5.93, 39.31], [-3.03, 4.22, 39.05], [-4.88, 7.71, 36.32], [-3.03, 5.99, 36.06], [-4.88, 3.74, 33.8], [-3.03, 5.46, 33.54], [-4.88, 6.55, 30.78], [-3.0, 8.2, 30.48], [-4.89, 5.88, 28.25], [-3.0, 4.2, 27.88], [-4.88, 1.98, 52.91], [-3.04, 3.71, 52.7], [-4.88, 1.46, 50.41], [-3.04, 8.75, 50.2], [-4.88, 3.2, 47.33], [-3.03, 1.48, 47.07], [-4.88, 8.24, 44.81], [-3.03, 0.95, 44.55], [-4.87, 1.97, 41.82], [-3.03, 3.68, 41.57], [-4.88, 1.43, 39.31], [-3.03, 8.72, 39.05], [-4.88, 3.2, 36.32], [-3.03, 1.48, 36.06], [-4.88, 8.24, 33.8], [-3.03, 0.95, 33.54], [-4.82, 2.08, 30.75], [-3.01, 3.83, 30.55], [-4.87, 1.56, 28.22], [-3.02, 8.87, 28.07], [-8.57, 6.48, 52.91], [-6.73, 8.21, 52.7], [-8.57, 5.97, 50.41], [-6.73, 4.24, 50.2], [-8.57, 7.71, 47.33], [-6.72, 5.99, 47.07], [-8.57, 3.74, 44.81], [-6.72, 5.46, 44.55], [-8.56, 6.47, 41.82], [-6.72, 8.19, 41.57], [-8.56, 5.93, 39.31], [-6.72, 4.22, 39.05], [-8.57, 7.71, 36.32], [-6.72, 5.99, 36.06], [-8.57, 3.74, 33.8], [-6.72, 5.46, 33.54], [-8.57, 6.53, 30.76], [-6.71, 8.27, 30.48], [-8.54, 5.96, 28.27], [-6.76, 4.2, 28.03], [-8.57, 1.98, 52.91], [-6.73, 3.71, 52.7], [-8.57, 1.46, 50.41], [-6.73, 8.75, 50.2], [-8.57, 3.2, 47.33], [-6.72, 1.48, 47.07], [-8.57, 8.24, 44.81], [-6.72, 0.95, 44.55], [-8.56, 1.97, 41.82], [-6.72, 3.68, 41.57], [-8.56, 1.43, 39.31], [-6.72, 8.72, 39.05], [-8.57, 3.2, 36.32], [-6.72, 1.48, 36.06], [-8.57, 8.24, 33.8], [-6.72, 0.95, 33.54], [-8.63, 2.08, 30.83], [-6.73, 3.76, 30.52], [-8.58, 1.56, 28.26], [-6.73, 8.86, 28.02], [-1.19, 6.48, 52.91], [-10.42, 8.21, 52.7], [-1.19, 5.97, 50.41], [-10.42, 4.24, 50.2], [-1.19, 7.71, 47.33], [-10.41, 5.99, 47.07], [-1.19, 3.74, 44.81], [-10.41, 5.46, 44.55], [-1.19, 6.47, 41.82], [-10.41, 8.19, 41.57], [-1.19, 5.93, 39.31], [-10.41, 4.22, 39.05], [-1.19, 7.71, 36.32], [-10.41, 5.99, 36.06], [-1.19, 3.74, 33.8], [-10.41, 5.46, 33.54], [-1.17, 6.39, 30.43], [-10.44, 8.22, 30.52], [-1.2, 6.04, 27.88], [-10.36, 4.2, 27.63], [-1.19, 1.98, 52.91], [-10.42, 3.71, 52.7], [-1.19, 1.46, 50.41], [-10.42, 8.75, 50.2], [-1.19, 3.2, 47.33], [-10.41, 1.48, 47.07], [-1.19, 8.24, 44.81], [-10.41, 0.95, 44.55], [-1.19, 1.97, 41.82], [-10.41, 3.68, 41.57], [-1.19, 1.43, 39.31], [-10.41, 8.72, 39.05], [-1.19, 3.2, 36.32], [-10.41, 1.48, 36.06], [-1.19, 8.24, 33.8], [-10.41, 0.95, 33.54], [-1.17, 2.15, 30.88], [-10.41, 3.8, 30.71], [-1.19, 1.52, 28.25], [-10.42, 8.9, 28.13]], "largest_force_eV_per_A": 0.056}, "notes_on_the_results": {"warnings": ["SrAl₄O₇'s bare levels, and so the dipole, are those of its partly filled plane, and may be far from a real surface's. So may the line-up, where the crystals hardly bond.", "The calculated cell of GeSe differs in shape from its measured one by over 5%, so the fit and the strains may not be the real crystal's."]}, "run_times": ["structure search with the learned potential PET-MAD and D3 (264 atoms): 749 s on 16 vCPUs (Intel Xeon).", "r²SCAN+rVV10 potentials and edges of a bulk crystal in our DFT code, 2 runs (8 to 24 atoms): 6 to 7 s each on 16 vCPUs (AMD EPYC).", "HSE06 band edges of a bulk crystal in our DFT code, 2 runs (8 to 24 atoms): 10 to 15 s each on 16 vCPUs (AMD EPYC).", "r²SCAN+rVV10 relaxation of a slab in our DFT code, 3 runs (120 to 264 atoms): 86 to 2,796 s each on 16 vCPUs (Intel Xeon).", "r²SCAN+rVV10 single point of a slab in our DFT code (264 atoms): 436 s on 60 vCPUs (Intel Xeon).", "r²SCAN+rVV10 single point of a slab in our DFT code, 2 runs (120 to 144 atoms): 140 to 264 s each on 16 vCPUs (Intel Xeon)."]}